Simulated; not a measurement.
{"material": "amorphous Ti₀.₆La₀.₄O₁.₈ on 4H-SiC", "family": "amorphous insulators on GaN and silicon carbide", "design": {"channel": "4H-SiC", "host": "Ti", "guest": "La", "share": 0.4, "nitrogen": 0}, "what": "one periodic stack of amorphous Ti₀.₆La₀.₄O₁.₈ and 4H-SiC(0001), with two interfaces", "formula": "La14Ti21C120H24O75Si120", "method": "Quenched from the melt with the learned potential PET-MAD, and partly relaxed in r²SCAN with the channel's inner planes held. The barriers use this stack's line-up, HSE06 edges for the channel, and dielectric-dependent PBE0 edges for the vibrating glass. The channel is two mirrored halves, whose backs are capped with hydrogen and face each other across a gap.", "check_against_measurements": {"summary": "Barriers for holes were compared with 18 photoemission values from three groups, mostly of simple oxides on GaN. A change of insulator within one group's values was 0.63 eV off, against 1.03 eV for predicting no change, but among the metal oxides alone it was hardly better than predicting no change. Barriers for electrons failed the same check (1.6 eV off, no better than no change), and oxynitrides, the interface's own dipole and the other properties are unchecked.", "properties": {"barrier for holes": {"bar": "missed, with an error in a change of 0.63 eV, where 0.5 was allowed and predicting no change gives 1.03", "least_change_taken_as_resolved": "0.65 eV"}}, "failed": {"barrier for electrons": "an error in a change of 1.63 eV, against a bar of 0.50 and 1.60 for predicting no change"}}, "known_limit": "Against 12 measured cases on GaN and SiC, ten of this method's conduction edges were within about 0.8 eV, as often high as low. MgO's was about 3 eV too low, and that of an oxide of Al and Ti 1.5 eV too high. So a change in the barrier for electrons between insulators was no better than predicting none.", "caveats": ["By our own rule, a cell is partly crystallised if its cations' strongest Bragg peak is over half a perfect crystal's. Glassy ones have 0.15 to 0.4 of it, and some lie between.", "The hybrid's gaps of these glasses can miss those of real films by about 2 eV either way. Silica's is 9.9 eV against a measured 8.9 (Afanas'ev and Stesmans, 2000), and MgO's barriers on GaN are 2.3 eV for holes and 0.1 for electrons, against a measured 1.2 and 2.8 (Supardan and colleagues, 2019)."], "quench_ps": 13.8, "partly_crystallised": false, "strongest_bragg_peak_of_the_cations": 0.284, "barriers_ev": {"electrons": 0.256, "holes": 1.638}, "r2scan_gap_at_one_k_point_ev": 1.99, "largest_force_left_ev_angstrom": 0.079, "structure_from_learned_potential": {"lattice_angstrom": [[9.228, 5.328, 0.0], [-9.228, 5.328, 0.0], [0.0, 0.0, 45.032]], "sites_fractional": [["Si", 0.9992, 0.4969, 0.6082], ["Si", 0.1629, 0.8274, 0.608], ["Si", 0.9986, 0.9972, 0.6083], ["Si", 0.1627, 0.3268, 0.6068], ["Si", 0.3348, 0.6644, 0.6092], ["Si", 0.3336, 0.163, 0.6102], ["Si", 0.5002, 0.4954, 0.6067], ["Si", 0.6688, 0.8301, 0.609], ["Si", 0.4944, 0.9951, 0.6105], ["Si", 0.6698, 0.329, 0.6096], ["Si", 0.8306, 0.6623, 0.6086], ["Si", 0.8329, 0.1627, 0.6082], ["C", 0.1678, 0.6627, 0.5948], ["C", 0.3304, 0.996, 0.595], ["C", 0.1665, 0.1627, 0.5947], ["C", 0.3317, 0.4961, 0.5948], ["C", 0.5006, 0.8308, 0.5958], ["C", 0.5019, 0.3292, 0.5953], ["C", 0.6658, 0.6633, 0.5944], ["C", 0.8328, 0.9973, 0.5944], ["C", 0.6646, 0.1612, 0.5955], ["C", 0.8329, 0.4976, 0.5946], ["C", 0.9968, 0.8297, 0.5947], ["C", 0.9983, 0.3302, 0.5942], ["Si", 0.1672, 0.6662, 0.5527], ["Si", 0.3329, 0.9995, 0.5531], ["Si", 0.1667, 0.1657, 0.5526], ["Si", 0.3329, 0.4996, 0.5524], ["Si", 0.5, 0.8332, 0.5532], ["Si", 0.5006, 0.3323, 0.5529], ["Si", 0.6667, 0.6663, 0.5524], ["Si", 0.833, 0.9996, 0.5525], ["Si", 0.6659, 0.1655, 0.5531], ["Si", 0.833, 0.4996, 0.5527], ["Si", 0.9993, 0.8328, 0.5527], ["Si", 0.9994, 0.3328, 0.5523], ["C", 0.1667, 0.5, 0.5388], ["C", 0.3333, 0.8333, 0.5388], ["C", 0.1667, 1.0, 0.5388], ["C", 0.3333, 0.3333, 0.5388], ["C", 0.5, 0.6667, 0.5388], ["C", 0.5, 0.1667, 0.5388], ["C", 0.6667, 0.5, 0.5388], ["C", 0.8333, 0.8333, 0.5388], ["C", 0.6667, 1.0, 0.5388], ["C", 0.8333, 0.3333, 0.5388], ["C", 0.0, 0.6667, 0.5388], ["C", 0.0, 0.1667, 0.5388], ["Si", 0.1667, 0.5, 0.4967], ["Si", 0.3333, 0.8333, 0.4967], ["Si", 0.1667, 1.0, 0.4967], ["Si", 0.3333, 0.3333, 0.4967], ["Si", 0.5, 0.6667, 0.4967], ["Si", 0.5, 0.1667, 0.4967], ["Si", 0.6667, 0.5, 0.4967], ["Si", 0.8333, 0.8333, 0.4967], ["Si", 0.6667, 1.0, 0.4967], ["Si", 0.8333, 0.3333, 0.4967], ["Si", 0.0, 0.6667, 0.4967], ["Si", 0.0, 0.1667, 0.4967], ["C", 0.1667, 0.6667, 0.4827], ["C", 0.3333, 0.0, 0.4827], ["C", 0.1667, 0.1667, 0.4827], ["C", 0.3333, 0.5, 0.4827], ["C", 0.5, 0.8333, 0.4827], ["C", 0.5, 0.3333, 0.4827], ["C", 0.6667, 0.6667, 0.4827], ["C", 0.8333, 0.0, 0.4827], ["C", 0.6667, 0.1667, 0.4827], ["C", 0.8333, 0.5, 0.4827], ["C", 0.0, 0.8333, 0.4827], ["C", 0.0, 0.3333, 0.4827], ["Si", 0.1667, 0.6667, 0.4408], ["Si", 0.3333, 0.0, 0.4408], ["Si", 0.1667, 0.1667, 0.4408], ["Si", 0.3333, 0.5, 0.4408], ["Si", 0.5, 0.8333, 0.4408], ["Si", 0.5, 0.3333, 0.4408], ["Si", 0.6667, 0.6667, 0.4408], ["Si", 0.8333, 0.0, 0.4408], ["Si", 0.6667, 0.1667, 0.4408], ["Si", 0.8333, 0.5, 0.4408], ["Si", 0.0, 0.8333, 0.4408], ["Si", 0.0, 0.3333, 0.4408], ["C", 1.0, 0.5, 0.427], ["C", 0.1667, 0.8333, 0.427], ["C", 0.0, 0.0, 0.427], ["C", 0.1667, 0.3333, 0.427], ["C", 0.3333, 0.6667, 0.427], ["C", 0.3333, 0.1667, 0.427], ["C", 0.5, 0.5, 0.427], ["C", 0.6667, 0.8333, 0.427], ["C", 0.5, 1.0, 0.427], ["C", 0.6667, 0.3333, 0.427], ["C", 0.8333, 0.6667, 0.427], ["C", 0.8333, 0.1667, 0.427], ["Si", 1.0, 0.5, 0.3849], ["Si", 0.1667, 0.8333, 0.3849], ["Si", 0.0, 0.0, 0.3849], ["Si", 0.1667, 0.3333, 0.3849], ["Si", 0.3333, 0.6667, 0.3849], ["Si", 0.3333, 0.1667, 0.3849], ["Si", 0.5, 0.5, 0.3849], ["Si", 0.6667, 0.8333, 0.3849], ["Si", 0.5, 1.0, 0.3849], ["Si", 0.6667, 0.3333, 0.3849], ["Si", 0.8333, 0.6667, 0.3849], ["Si", 0.8333, 0.1667, 0.3849], ["C", 0.1667, 0.6667, 0.3709], ["C", 0.3333, 0.0, 0.3709], ["C", 0.1667, 0.1667, 0.3709], ["C", 0.3333, 0.5, 0.3709], ["C", 0.5, 0.8333, 0.3709], ["C", 0.5, 0.3333, 0.3709], ["C", 0.6667, 0.6667, 0.3709], ["C", 0.8333, 0.0, 0.3709], ["C", 0.6667, 0.1667, 0.3709], ["C", 0.8333, 0.5, 0.3709], ["C", 0.0, 0.8333, 0.3709], ["C", 0.0, 0.3333, 0.3709], ["H", 0.1667, 0.6667, 0.3471], ["H", 0.3333, 0.0, 0.3471], ["H", 0.1667, 0.1667, 0.3471], ["H", 0.3333, 0.5, 0.3471], ["H", 0.5, 0.8333, 0.3471], ["H", 0.5, 0.3333, 0.3471], ["H", 0.6667, 0.6667, 0.3471], ["H", 0.8333, 0.0, 0.3471], ["H", 0.6667, 0.1667, 0.3471], ["H", 0.8333, 0.5, 0.3471], ["H", 0.0, 0.8333, 0.3471], ["H", 0.0, 0.3333, 0.3471], ["Si", 0.0025, 0.5071, 0.9994], ["Si", 0.1686, 0.8387, 0.0002], ["Si", 0.0028, 0.0045, 0.0012], ["Si", 0.1702, 0.3379, 0.0011], ["Si", 0.3322, 0.6706, 0.9996], ["Si", 0.3345, 0.1696, 0.9998], ["Si", 0.5026, 0.5104, 0.0001], ["Si", 0.6688, 0.8353, 0.999], ["Si", 0.4969, 0.0028, 0.9991], ["Si", 0.6689, 0.3389, 0.9993], ["Si", 0.8354, 0.6695, 0.001], ["Si", 0.8409, 0.1738, 0.0], ["C", 0.1681, 0.6713, 0.0138], ["C", 0.3342, 0.004, 0.0145], ["C", 0.169, 0.1703, 0.0145], ["C", 0.3345, 0.5057, 0.014], ["C", 0.5012, 0.8364, 0.0127], ["C", 0.5016, 0.3393, 0.0128], ["C", 0.6696, 0.6717, 0.0145], ["C", 0.834, 0.0031, 0.0135], ["C", 0.6688, 0.1697, 0.0122], ["C", 0.8348, 0.5021, 0.0142], ["C", 0.0017, 0.8373, 0.0141], ["C", 0.0038, 0.3403, 0.014], ["Si", 0.167, 0.6673, 0.0559], ["Si", 0.3334, 0.0006, 0.056], ["Si", 0.1672, 0.1671, 0.0562], ["Si", 0.3335, 0.5012, 0.056], ["Si", 0.5001, 0.8338, 0.0554], ["Si", 0.5004, 0.3345, 0.0555], ["Si", 0.6671, 0.6676, 0.0561], ["Si", 0.833, 0.0002, 0.0558], ["Si", 0.667, 0.1671, 0.0553], ["Si", 0.8335, 0.5, 0.056], ["Si", 0.0005, 0.8341, 0.0561], ["Si", 0.0005, 0.3347, 0.0559], ["C", 0.1667, 0.5, 0.0698], ["C", 0.3333, 0.8333, 0.0698], ["C", 0.1667, 1.0, 0.0698], ["C", 0.3333, 0.3333, 0.0698], ["C", 0.5, 0.6667, 0.0698], ["C", 0.5, 0.1667, 0.0698], ["C", 0.6667, 0.5, 0.0698], ["C", 0.8333, 0.8333, 0.0698], ["C", 0.6667, 1.0, 0.0698], ["C", 0.8333, 0.3333, 0.0698], ["C", 0.0, 0.6667, 0.0698], ["C", 0.0, 0.1667, 0.0698], ["Si", 0.1667, 0.5, 0.1118], ["Si", 0.3333, 0.8333, 0.1118], ["Si", 0.1667, 1.0, 0.1118], ["Si", 0.3333, 0.3333, 0.1118], ["Si", 0.5, 0.6667, 0.1118], ["Si", 0.5, 0.1667, 0.1118], ["Si", 0.6667, 0.5, 0.1118], ["Si", 0.8333, 0.8333, 0.1118], ["Si", 0.6667, 1.0, 0.1118], ["Si", 0.8333, 0.3333, 0.1118], ["Si", 0.0, 0.6667, 0.1118], ["Si", 0.0, 0.1667, 0.1118], ["C", 0.1667, 0.6667, 0.1258], ["C", 0.3333, 0.0, 0.1258], ["C", 0.1667, 0.1667, 0.1258], ["C", 0.3333, 0.5, 0.1258], ["C", 0.5, 0.8333, 0.1258], ["C", 0.5, 0.3333, 0.1258], ["C", 0.6667, 0.6667, 0.1258], ["C", 0.8333, 0.0, 0.1258], ["C", 0.6667, 0.1667, 0.1258], ["C", 0.8333, 0.5, 0.1258], ["C", 0.0, 0.8333, 0.1258], ["C", 0.0, 0.3333, 0.1258], ["Si", 0.1667, 0.6667, 0.1677], ["Si", 0.3333, 0.0, 0.1677], ["Si", 0.1667, 0.1667, 0.1677], ["Si", 0.3333, 0.5, 0.1677], ["Si", 0.5, 0.8333, 0.1677], ["Si", 0.5, 0.3333, 0.1677], ["Si", 0.6667, 0.6667, 0.1677], ["Si", 0.8333, 0.0, 0.1677], ["Si", 0.6667, 0.1667, 0.1677], ["Si", 0.8333, 0.5, 0.1677], ["Si", 0.0, 0.8333, 0.1677], ["Si", 0.0, 0.3333, 0.1677], ["C", 1.0, 0.5, 0.1816], ["C", 0.1667, 0.8333, 0.1816], ["C", 0.0, 0.0, 0.1816], ["C", 0.1667, 0.3333, 0.1816], ["C", 0.3333, 0.6667, 0.1816], ["C", 0.3333, 0.1667, 0.1816], ["C", 0.5, 0.5, 0.1816], ["C", 0.6667, 0.8333, 0.1816], ["C", 0.5, 1.0, 0.1816], ["C", 0.6667, 0.3333, 0.1816], ["C", 0.8333, 0.6667, 0.1816], ["C", 0.8333, 0.1667, 0.1816], ["Si", 1.0, 0.5, 0.2236], ["Si", 0.1667, 0.8333, 0.2236], ["Si", 0.0, 0.0, 0.2236], ["Si", 0.1667, 0.3333, 0.2236], ["Si", 0.3333, 0.6667, 0.2236], ["Si", 0.3333, 0.1667, 0.2236], ["Si", 0.5, 0.5, 0.2236], ["Si", 0.6667, 0.8333, 0.2236], ["Si", 0.5, 1.0, 0.2236], ["Si", 0.6667, 0.3333, 0.2236], ["Si", 0.8333, 0.6667, 0.2236], ["Si", 0.8333, 0.1667, 0.2236], ["C", 0.1667, 0.6667, 0.2377], ["C", 0.3333, 0.0, 0.2377], ["C", 0.1667, 0.1667, 0.2377], ["C", 0.3333, 0.5, 0.2377], ["C", 0.5, 0.8333, 0.2377], ["C", 0.5, 0.3333, 0.2377], ["C", 0.6667, 0.6667, 0.2377], ["C", 0.8333, 0.0, 0.2377], ["C", 0.6667, 0.1667, 0.2377], ["C", 0.8333, 0.5, 0.2377], ["C", 0.0, 0.8333, 0.2377], ["C", 0.0, 0.3333, 0.2377], ["H", 0.1667, 0.6667, 0.2614], ["H", 0.3333, 0.0, 0.2614], ["H", 0.1667, 0.1667, 0.2614], ["H", 0.3333, 0.5, 0.2614], ["H", 0.5, 0.8333, 0.2614], ["H", 0.5, 0.3333, 0.2614], ["H", 0.6667, 0.6667, 0.2614], ["H", 0.8333, 0.0, 0.2614], ["H", 0.6667, 0.1667, 0.2614], ["H", 0.8333, 0.5, 0.2614], ["H", 0.0, 0.8333, 0.2614], ["H", 0.0, 0.3333, 0.2614], ["O", 0.981, 0.8034, 0.6895], ["La", 0.9229, 0.3048, 0.8087], ["O", 0.871, 0.0475, 0.9169], ["O", 0.6768, 0.3485, 0.9625], ["O", 0.0493, 0.8779, 0.7859], ["O", 0.6836, 0.8272, 0.6451], ["Ti", 0.3741, 0.8015, 0.8223], ["O", 0.7254, 0.833, 0.8619], ["O", 0.2929, 0.8466, 0.9156], ["O", 0.8647, 0.0715, 0.794], ["La", 0.4752, 0.1722, 0.8397], ["O", 0.1448, 0.8071, 0.6438], ["O", 0.4894, 0.491, 0.6438], ["Ti", 0.3888, 0.8142, 0.7479], ["O", 0.4279, 0.7113, 0.8525], ["O", 0.423, 0.0969, 0.7644], ["O", 0.5174, 0.9721, 0.8409], ["O", 0.6911, 0.1671, 0.6962], ["O", 0.7365, 0.0918, 0.8749], ["Ti", 0.7769, 0.5258, 0.8064], ["Ti", 0.8248, 0.3011, 0.674], ["O", 0.7095, 0.6508, 0.7941], ["Ti", 0.9328, 0.1578, 0.8797], ["Ti", 0.092, 0.7328, 0.7994], ["La", 0.9641, 0.5451, 0.8702], ["O", 0.9923, 0.671, 0.9167], ["O", 0.5935, 0.3468, 0.7961], ["La", 0.5634, 0.6321, 0.7521], ["O", 0.0057, 0.5247, 0.9629], ["O", 0.1739, 0.8428, 0.964], ["O", 0.3629, 0.4447, 0.6977], ["O", 0.4633, 0.1411, 0.9126], ["O", 0.7714, 0.3992, 0.8372], ["Ti", 0.2418, 0.0362, 0.781], ["O", 0.6789, 0.6871, 0.6983], ["O", 0.153, 0.0169, 0.9159], ["O", 0.8438, 0.9872, 0.6928], ["O", 0.6647, 0.8231, 0.9622], ["La", 0.8701, 0.8813, 0.8188], ["O", 0.3555, 0.4021, 0.7581], ["O", 0.7133, 0.5466, 0.915], ["O", 0.1416, 0.6751, 0.6947], ["O", 0.3354, 0.1648, 0.9636], ["O", 0.9966, 0.3337, 0.8603], ["La", 0.8288, 0.0956, 0.7433], ["La", 0.0642, 0.5201, 0.7354], ["O", 0.8603, 0.476, 0.6938], ["Ti", 0.8273, 0.497, 0.9369], ["O", 0.0158, 0.0691, 0.859], ["La", 0.2596, 0.9862, 0.6828], ["Ti", 0.0041, 0.648, 0.6712], ["O", 0.8281, 0.3683, 0.9112], ["O", 0.1651, 0.6504, 0.8277], ["O", 0.0031, 0.0139, 0.9643], ["O", 0.4792, 0.9847, 0.6463], ["Ti", 0.593, 0.8787, 0.8696], ["O", 0.8382, 0.6662, 0.9651], ["Ti", 0.0262, 0.1771, 0.9423], ["La", 0.471, 0.3662, 0.9261], ["O", 0.1675, 0.3268, 0.9648], ["Ti", 0.8245, 0.8089, 0.6745], ["O", 0.4093, 0.2176, 0.7116], ["La", 0.6091, 0.4313, 0.6863], ["La", 0.8754, 0.8209, 0.9258], ["O", 0.928, 0.685, 0.8295], ["Ti", 0.2057, 0.2963, 0.7833], ["Ti", 0.4877, 0.6938, 0.9385], ["O", 0.849, 0.1711, 0.6449], ["O", 0.824, 0.6595, 0.6455], ["O", 0.4358, 0.5618, 0.9104], ["O", 0.1893, 0.3804, 0.8159], ["O", 0.1622, 0.3253, 0.6443], ["O", 0.6031, 0.8781, 0.7387], ["O", 0.4475, 0.7797, 0.7886], ["O", 0.2538, 0.0135, 0.8595], ["O", 0.5569, 0.8489, 0.9107], ["Ti", 0.5931, 0.2761, 0.7595], ["O", 0.3438, 0.6511, 0.6465], ["O", 0.06, 0.3199, 0.7628], ["Ti", 0.2843, 0.2664, 0.7232], ["O", 0.2711, 0.1754, 0.8068], ["O", 0.112, 0.2565, 0.9053], ["O", 0.3369, 0.1638, 0.6458], ["O", 0.1428, 0.1534, 0.695], ["Ti", 0.1607, 0.676, 0.9325], ["Ti", 0.3117, 0.004, 0.935], ["O", 0.7494, 0.2488, 0.7615], ["O", 0.1864, 0.7371, 0.7624], ["O", 0.9919, 0.4942, 0.6445], ["O", 0.6867, 0.3278, 0.6459], ["O", 0.357, 0.2917, 0.8742], ["O", 0.162, 0.5665, 0.9028], ["O", 0.9285, 0.5364, 0.7839], ["O", 0.1709, 0.1311, 0.7535], ["O", 0.4819, 0.0046, 0.963], ["O", 0.6339, 0.4409, 0.7383], ["La", 0.2674, 0.4716, 0.8678], ["O", 0.4996, 0.5344, 0.9642], ["Ti", 0.1924, 0.1096, 0.8791], ["Ti", 0.3275, 0.4798, 0.661], ["Ti", 0.9957, 0.1451, 0.6735], ["O", 0.2818, 0.9106, 0.8077], ["O", 0.3278, 0.6716, 0.9619], ["O", 0.8675, 0.1855, 0.9635], ["O", 0.9791, 0.2885, 0.695], ["La", 0.5658, 0.9006, 0.6842], ["La", 0.6696, 0.115, 0.9269], ["O", 0.3931, 0.9158, 0.7139], ["O", 0.3382, 0.6423, 0.7337], ["O", 0.9916, 0.0012, 0.6449]]}, "structure_after_r2scan": {"lattice_angstrom": [[9.228, 5.328, 0.0], [-9.228, 5.328, 0.0], [0.0, 0.0, 45.032]], "sites_fractional": [["Si", 0.9991, 0.497, 0.6082], ["Si", 0.1627, 0.8273, 0.6079], ["Si", 0.9985, 0.9971, 0.6082], ["Si", 0.1626, 0.3267, 0.6067], ["Si", 0.3346, 0.6645, 0.6091], ["Si", 0.3337, 0.1633, 0.61], ["Si", 0.5, 0.4955, 0.6067], ["Si", 0.6687, 0.8303, 0.609], ["Si", 0.4941, 0.9951, 0.6103], ["Si", 0.6697, 0.3291, 0.6095], ["Si", 0.8303, 0.6621, 0.6086], ["Si", 0.8331, 0.1629, 0.6081], ["C", 0.1678, 0.6628, 0.5948], ["C", 0.3301, 0.9959, 0.5949], ["C", 0.1664, 0.163, 0.5946], ["C", 0.3316, 0.4961, 0.5946], ["C", 0.5005, 0.8309, 0.5958], ["C", 0.502, 0.3297, 0.5952], ["C", 0.6654, 0.6632, 0.5944], ["C", 0.8327, 0.9974, 0.5943], ["C", 0.6646, 0.1612, 0.5955], ["C", 0.8329, 0.4976, 0.5946], ["C", 0.9968, 0.8298, 0.5946], ["C", 0.9984, 0.3305, 0.5942], ["Si", 0.1672, 0.6661, 0.5528], ["Si", 0.3328, 0.9994, 0.5531], ["Si", 0.1666, 0.1656, 0.5527], ["Si", 0.3328, 0.4995, 0.5524], ["Si", 0.5, 0.8331, 0.5533], ["Si", 0.5007, 0.3323, 0.553], ["Si", 0.6667, 0.6662, 0.5525], ["Si", 0.8329, 0.9996, 0.5526], ["Si", 0.6659, 0.1654, 0.5532], ["Si", 0.833, 0.4996, 0.5528], ["Si", 0.9992, 0.8328, 0.5527], ["Si", 0.9995, 0.3328, 0.5524], ["C", 0.1667, 0.5, 0.5388], ["C", 0.3333, 0.8333, 0.5388], ["C", 0.1667, 1.0, 0.5388], ["C", 0.3333, 0.3333, 0.5388], ["C", 0.5, 0.6667, 0.5388], ["C", 0.5, 0.1667, 0.5388], ["C", 0.6667, 0.5, 0.5388], ["C", 0.8333, 0.8333, 0.5388], ["C", 0.6667, 1.0, 0.5388], ["C", 0.8333, 0.3333, 0.5388], ["C", 0.0, 0.6667, 0.5388], ["C", 0.0, 0.1667, 0.5388], ["Si", 0.1667, 0.5, 0.4967], ["Si", 0.3333, 0.8333, 0.4967], ["Si", 0.1667, 1.0, 0.4967], ["Si", 0.3333, 0.3333, 0.4967], ["Si", 0.5, 0.6667, 0.4967], ["Si", 0.5, 0.1667, 0.4967], ["Si", 0.6667, 0.5, 0.4967], ["Si", 0.8333, 0.8333, 0.4967], ["Si", 0.6667, 1.0, 0.4967], ["Si", 0.8333, 0.3333, 0.4967], ["Si", 0.0, 0.6667, 0.4967], ["Si", 0.0, 0.1667, 0.4967], ["C", 0.1667, 0.6667, 0.4827], ["C", 0.3333, 0.0, 0.4827], ["C", 0.1667, 0.1667, 0.4827], ["C", 0.3333, 0.5, 0.4827], ["C", 0.5, 0.8333, 0.4827], ["C", 0.5, 0.3333, 0.4827], ["C", 0.6667, 0.6667, 0.4827], ["C", 0.8333, 0.0, 0.4827], ["C", 0.6667, 0.1667, 0.4827], ["C", 0.8333, 0.5, 0.4827], ["C", 0.0, 0.8333, 0.4827], ["C", 0.0, 0.3333, 0.4827], ["Si", 0.1667, 0.6667, 0.4408], ["Si", 0.3333, 0.0, 0.4408], ["Si", 0.1667, 0.1667, 0.4408], ["Si", 0.3333, 0.5, 0.4408], ["Si", 0.5, 0.8333, 0.4408], ["Si", 0.5, 0.3333, 0.4408], ["Si", 0.6667, 0.6667, 0.4408], ["Si", 0.8333, 0.0, 0.4408], ["Si", 0.6667, 0.1667, 0.4408], ["Si", 0.8333, 0.5, 0.4408], ["Si", 0.0, 0.8333, 0.4408], ["Si", 0.0, 0.3333, 0.4408], ["C", 1.0, 0.5, 0.427], ["C", 0.1667, 0.8333, 0.427], ["C", 0.0, 0.0, 0.427], ["C", 0.1667, 0.3333, 0.427], ["C", 0.3333, 0.6667, 0.427], ["C", 0.3333, 0.1667, 0.427], ["C", 0.5, 0.5, 0.427], ["C", 0.6667, 0.8333, 0.427], ["C", 0.5, 1.0, 0.427], ["C", 0.6667, 0.3333, 0.427], ["C", 0.8333, 0.6667, 0.427], ["C", 0.8333, 0.1667, 0.427], ["Si", 1.0, 0.5, 0.3849], ["Si", 0.1667, 0.8333, 0.3849], ["Si", 0.0, 0.0, 0.3849], ["Si", 0.1667, 0.3333, 0.3849], ["Si", 0.3333, 0.6667, 0.3849], ["Si", 0.3333, 0.1667, 0.3849], ["Si", 0.5, 0.5, 0.3849], ["Si", 0.6667, 0.8333, 0.3849], ["Si", 0.5, 1.0, 0.3849], ["Si", 0.6667, 0.3333, 0.3849], ["Si", 0.8333, 0.6667, 0.3849], ["Si", 0.8333, 0.1667, 0.3849], ["C", 0.1667, 0.6667, 0.3709], ["C", 0.3333, 0.0, 0.3709], ["C", 0.1667, 0.1667, 0.3709], ["C", 0.3333, 0.5, 0.3709], ["C", 0.5, 0.8333, 0.3709], ["C", 0.5, 0.3333, 0.3709], ["C", 0.6667, 0.6667, 0.3709], ["C", 0.8333, 0.0, 0.3709], ["C", 0.6667, 0.1667, 0.3709], ["C", 0.8333, 0.5, 0.3709], ["C", 0.0, 0.8333, 0.3709], ["C", 0.0, 0.3333, 0.3709], ["H", 0.1667, 0.6667, 0.3471], ["H", 0.3333, 0.0, 0.3471], ["H", 0.1667, 0.1667, 0.3471], ["H", 0.3333, 0.5, 0.3471], ["H", 0.5, 0.8333, 0.3471], ["H", 0.5, 0.3333, 0.3471], ["H", 0.6667, 0.6667, 0.3471], ["H", 0.8333, 0.0, 0.3471], ["H", 0.6667, 0.1667, 0.3471], ["H", 0.8333, 0.5, 0.3471], ["H", 0.0, 0.8333, 0.3471], ["H", 0.0, 0.3333, 0.3471], ["Si", 0.0014, 0.5061, 0.9995], ["Si", 0.1678, 0.8378, 0.0002], ["Si", 0.0013, 0.0034, 0.0011], ["Si", 0.1686, 0.3361, 0.001], ["Si", 0.331, 0.6692, 0.9998], ["Si", 0.3335, 0.1683, 0.9998], ["Si", 0.5011, 0.5086, 0.0002], ["Si", 0.6673, 0.8337, 0.9991], ["Si", 0.4959, 0.0017, 0.9991], ["Si", 0.6677, 0.3378, 0.9994], ["Si", 0.8341, 0.6687, 0.001], ["Si", 0.8391, 0.1725, 0.0002], ["C", 0.1672, 0.6703, 0.0138], ["C", 0.3334, 0.0031, 0.0145], ["C", 0.1681, 0.1691, 0.0144], ["C", 0.3331, 0.5041, 0.014], ["C", 0.5002, 0.8354, 0.0127], ["C", 0.5006, 0.3382, 0.0128], ["C", 0.6685, 0.6704, 0.0145], ["C", 0.8328, 0.0021, 0.0136], ["C", 0.6677, 0.169, 0.0124], ["C", 0.8339, 0.5015, 0.0142], ["C", 0.0008, 0.8365, 0.0141], ["C", 0.0026, 0.3393, 0.0139], ["Si", 0.1668, 0.6671, 0.0558], ["Si", 0.3332, 0.0003, 0.0559], ["Si", 0.167, 0.1667, 0.0561], ["Si", 0.3331, 0.5007, 0.0559], ["Si", 0.4999, 0.8335, 0.0553], ["Si", 0.5001, 0.3342, 0.0554], ["Si", 0.6669, 0.6673, 0.056], ["Si", 0.8326, 0.9997, 0.0557], ["Si", 0.6668, 0.1669, 0.0552], ["Si", 0.8333, 0.4998, 0.0559], ["Si", 0.0003, 0.834, 0.0559], ["Si", 0.0004, 0.3346, 0.0558], ["C", 0.1667, 0.5, 0.0698], ["C", 0.3333, 0.8333, 0.0698], ["C", 0.1667, 1.0, 0.0698], ["C", 0.3333, 0.3333, 0.0698], ["C", 0.5, 0.6667, 0.0698], ["C", 0.5, 0.1667, 0.0698], ["C", 0.6667, 0.5, 0.0698], ["C", 0.8333, 0.8333, 0.0698], ["C", 0.6667, 1.0, 0.0698], ["C", 0.8333, 0.3333, 0.0698], ["C", 0.0, 0.6667, 0.0698], ["C", 0.0, 0.1667, 0.0698], ["Si", 0.1667, 0.5, 0.1118], ["Si", 0.3333, 0.8333, 0.1118], ["Si", 0.1667, 1.0, 0.1118], ["Si", 0.3333, 0.3333, 0.1118], ["Si", 0.5, 0.6667, 0.1118], ["Si", 0.5, 0.1667, 0.1118], ["Si", 0.6667, 0.5, 0.1118], ["Si", 0.8333, 0.8333, 0.1118], ["Si", 0.6667, 1.0, 0.1118], ["Si", 0.8333, 0.3333, 0.1118], ["Si", 0.0, 0.6667, 0.1118], ["Si", 0.0, 0.1667, 0.1118], ["C", 0.1667, 0.6667, 0.1258], ["C", 0.3333, 0.0, 0.1258], ["C", 0.1667, 0.1667, 0.1258], ["C", 0.3333, 0.5, 0.1258], ["C", 0.5, 0.8333, 0.1258], ["C", 0.5, 0.3333, 0.1258], ["C", 0.6667, 0.6667, 0.1258], ["C", 0.8333, 0.0, 0.1258], ["C", 0.6667, 0.1667, 0.1258], ["C", 0.8333, 0.5, 0.1258], ["C", 0.0, 0.8333, 0.1258], ["C", 0.0, 0.3333, 0.1258], ["Si", 0.1667, 0.6667, 0.1677], ["Si", 0.3333, 0.0, 0.1677], ["Si", 0.1667, 0.1667, 0.1677], ["Si", 0.3333, 0.5, 0.1677], ["Si", 0.5, 0.8333, 0.1677], ["Si", 0.5, 0.3333, 0.1677], ["Si", 0.6667, 0.6667, 0.1677], ["Si", 0.8333, 0.0, 0.1677], ["Si", 0.6667, 0.1667, 0.1677], ["Si", 0.8333, 0.5, 0.1677], ["Si", 0.0, 0.8333, 0.1677], ["Si", 0.0, 0.3333, 0.1677], ["C", 1.0, 0.5, 0.1816], ["C", 0.1667, 0.8333, 0.1816], ["C", 0.0, 0.0, 0.1816], ["C", 0.1667, 0.3333, 0.1816], ["C", 0.3333, 0.6667, 0.1816], ["C", 0.3333, 0.1667, 0.1816], ["C", 0.5, 0.5, 0.1816], ["C", 0.6667, 0.8333, 0.1816], ["C", 0.5, 1.0, 0.1816], ["C", 0.6667, 0.3333, 0.1816], ["C", 0.8333, 0.6667, 0.1816], ["C", 0.8333, 0.1667, 0.1816], ["Si", 1.0, 0.5, 0.2236], ["Si", 0.1667, 0.8333, 0.2236], ["Si", 0.0, 0.0, 0.2236], ["Si", 0.1667, 0.3333, 0.2236], ["Si", 0.3333, 0.6667, 0.2236], ["Si", 0.3333, 0.1667, 0.2236], ["Si", 0.5, 0.5, 0.2236], ["Si", 0.6667, 0.8333, 0.2236], ["Si", 0.5, 1.0, 0.2236], ["Si", 0.6667, 0.3333, 0.2236], ["Si", 0.8333, 0.6667, 0.2236], ["Si", 0.8333, 0.1667, 0.2236], ["C", 0.1667, 0.6667, 0.2377], ["C", 0.3333, 0.0, 0.2377], ["C", 0.1667, 0.1667, 0.2377], ["C", 0.3333, 0.5, 0.2377], ["C", 0.5, 0.8333, 0.2377], ["C", 0.5, 0.3333, 0.2377], ["C", 0.6667, 0.6667, 0.2377], ["C", 0.8333, 0.0, 0.2377], ["C", 0.6667, 0.1667, 0.2377], ["C", 0.8333, 0.5, 0.2377], ["C", 0.0, 0.8333, 0.2377], ["C", 0.0, 0.3333, 0.2377], ["H", 0.1667, 0.6667, 0.2614], ["H", 0.3333, 0.0, 0.2614], ["H", 0.1667, 0.1667, 0.2614], ["H", 0.3333, 0.5, 0.2614], ["H", 0.5, 0.8333, 0.2614], ["H", 0.5, 0.3333, 0.2614], ["H", 0.6667, 0.6667, 0.2614], ["H", 0.8333, 0.0, 0.2614], ["H", 0.6667, 0.1667, 0.2614], ["H", 0.8333, 0.5, 0.2614], ["H", 0.0, 0.8333, 0.2614], ["H", 0.0, 0.3333, 0.2614], ["O", 0.9828, 0.8054, 0.6896], ["La", 0.9214, 0.3025, 0.8085], ["O", 0.8673, 0.0444, 0.9167], ["O", 0.6748, 0.347, 0.9625], ["O", 0.0491, 0.8771, 0.7864], ["O", 0.6828, 0.8275, 0.6451], ["Ti", 0.3736, 0.7979, 0.8223], ["O", 0.7258, 0.8269, 0.8628], ["O", 0.2931, 0.8437, 0.9158], ["O", 0.8646, 0.0706, 0.7938], ["La", 0.4677, 0.165, 0.839], ["O", 0.1449, 0.8073, 0.6437], ["O", 0.4877, 0.4902, 0.6438], ["Ti", 0.389, 0.8126, 0.7474], ["O", 0.4287, 0.7066, 0.8521], ["O", 0.4238, 0.0962, 0.7643], ["O", 0.5132, 0.9672, 0.8414], ["O", 0.6942, 0.1683, 0.6962], ["O", 0.7334, 0.0862, 0.8747], ["Ti", 0.7771, 0.5255, 0.8062], ["Ti", 0.8278, 0.3036, 0.6738], ["O", 0.709, 0.6504, 0.7936], ["Ti", 0.9306, 0.1556, 0.8796], ["Ti", 0.0926, 0.732, 0.7995], ["La", 0.9587, 0.5411, 0.8705], ["O", 0.9904, 0.6697, 0.9166], ["O", 0.5926, 0.3466, 0.7955], ["La", 0.5637, 0.6317, 0.7508], ["O", 0.0037, 0.5232, 0.9629], ["O", 0.1734, 0.8413, 0.964], ["O", 0.3651, 0.4463, 0.6977], ["O", 0.4617, 0.1382, 0.9126], ["O", 0.7705, 0.3962, 0.8363], ["Ti", 0.2413, 0.0339, 0.7805], ["O", 0.6799, 0.687, 0.6979], ["O", 0.1509, 0.0129, 0.9158], ["O", 0.8457, 0.9885, 0.6927], ["O", 0.6624, 0.8211, 0.9622], ["La", 0.8667, 0.8781, 0.8186], ["O", 0.3543, 0.4009, 0.758], ["O", 0.7112, 0.5438, 0.9149], ["O", 0.1419, 0.6746, 0.6948], ["O", 0.3346, 0.1634, 0.9635], ["O", 0.9938, 0.3324, 0.8602], ["La", 0.8277, 0.0974, 0.7426], ["La", 0.0608, 0.5198, 0.7353], ["O", 0.8603, 0.4777, 0.6937], ["Ti", 0.8253, 0.4945, 0.9373], ["O", 0.0124, 0.0661, 0.8588], ["La", 0.2615, 0.9874, 0.6819], ["Ti", 0.0052, 0.6496, 0.6711], ["O", 0.826, 0.3653, 0.9117], ["O", 0.1644, 0.6499, 0.8278], ["O", 0.9998, 0.0119, 0.9642], ["O", 0.4776, 0.9847, 0.6462], ["Ti", 0.5918, 0.873, 0.87], ["O", 0.8368, 0.6651, 0.965], ["Ti", 0.0207, 0.1748, 0.9425], ["La", 0.4695, 0.3628, 0.9259], ["O", 0.1638, 0.3236, 0.9647], ["Ti", 0.8254, 0.809, 0.6742], ["O", 0.4106, 0.2183, 0.7115], ["La", 0.6088, 0.4309, 0.6855], ["La", 0.8695, 0.8168, 0.9256], ["O", 0.9263, 0.6833, 0.8295], ["Ti", 0.2038, 0.2937, 0.7829], ["Ti", 0.4843, 0.6873, 0.939], ["O", 0.8494, 0.1709, 0.6448], ["O", 0.8245, 0.6598, 0.6455], ["O", 0.4315, 0.5567, 0.9105], ["O", 0.1869, 0.3755, 0.8158], ["O", 0.163, 0.3256, 0.6443], ["O", 0.6032, 0.8766, 0.7383], ["O", 0.4464, 0.7777, 0.7884], ["O", 0.2476, 0.006, 0.8593], ["O", 0.5554, 0.8435, 0.9108], ["Ti", 0.5925, 0.2767, 0.759], ["O", 0.3431, 0.6505, 0.6465], ["O", 0.0598, 0.3189, 0.7623], ["Ti", 0.2842, 0.2661, 0.7229], ["O", 0.2716, 0.1737, 0.8062], ["O", 0.1065, 0.2538, 0.9052], ["O", 0.3374, 0.1649, 0.6456], ["O", 0.1439, 0.1547, 0.6946], ["Ti", 0.1586, 0.6736, 0.9325], ["Ti", 0.3093, 0.0011, 0.9352], ["O", 0.7508, 0.251, 0.7613], ["O", 0.186, 0.7373, 0.7623], ["O", 0.9928, 0.4945, 0.6445], ["O", 0.6865, 0.3278, 0.6459], ["O", 0.3522, 0.2854, 0.8739], ["O", 0.1591, 0.5641, 0.9027], ["O", 0.9291, 0.5372, 0.7837], ["O", 0.171, 0.1293, 0.753], ["O", 0.481, 0.0026, 0.963], ["O", 0.6333, 0.4413, 0.7378], ["La", 0.2637, 0.4671, 0.8678], ["O", 0.4969, 0.5315, 0.9642], ["Ti", 0.188, 0.1038, 0.8789], ["Ti", 0.3268, 0.4802, 0.6611], ["Ti", 0.9961, 0.1455, 0.673], ["O", 0.2829, 0.9105, 0.8075], ["O", 0.3253, 0.6684, 0.962], ["O", 0.8631, 0.1822, 0.9636], ["O", 0.9818, 0.2918, 0.6947], ["La", 0.5684, 0.9048, 0.6835], ["La", 0.6665, 0.1108, 0.927], ["O", 0.3927, 0.9142, 0.7136], ["O", 0.3363, 0.6398, 0.7336], ["O", 0.9916, 0.0007, 0.6448]]}, "definitions": "The barrier for holes is the channel's valence edge less the insulator's, and that for electrons is the insulator's conduction edge less the channel's. By our own rule, the glass's valence edge passes over one filled level for every 20 anions, which in oxides usually puts it 0.2 to 0.7 eV under the highest, and with nitrogen can put it further. Its conduction edge passes over up to as many empty levels that are spread over fewer than ten atoms.", "run_times": ["r²SCAN and HSE06 on the channel's crystal (8 atoms): 8 s on 16 vCPUs (Intel Xeon).", "melt, quench and vibrations of the glass with PET-MAD, 6 runs (98 atoms): 758 to 932 s each on 4 vCPUs (Intel Xeon).", "r²SCAN relaxation of the glass in the DFT code, 6 runs (98 atoms): 260 to 879 s each on 16 vCPUs (AMD EPYC, Intel Xeon).", "levels of the glass in the DFT code, once with HSE06 and twice with dielectric-dependent PBE0, 6 runs (98 atoms): 252 to 942 s each on 16 vCPUs (AMD EPYC, Intel Xeon).", "melt and quench of the insulator on the channel with PET-MAD, 10 runs (278 atoms): 784 to 2,990 s each on 16 vCPUs (AMD EPYC, Intel Xeon).", "r²SCAN relaxation of the stack in the DFT code, 10 runs (374 atoms): 285 to 459 s each on 16 vCPUs (Intel Xeon)."]}